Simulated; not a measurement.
{"formula": "Ce6Si4S17", "space_group": "P-1", "property": "the gap in a hybrid made for molecules, with unscreened exchange at long range", "method": {"name": "a long-range corrected hybrid, starting from the crystal as relaxed in r²SCAN", "program": "dft", "settings": {"hybrid": "LC-wPBE"}, "run_in": "LC-ωPBE", "as_run": ["The DFT code calculated the crystal as relaxed in r²SCAN, with no atom moved and in its magnetic order, in LC-ωPBE, which has no exact exchange at short range and 100% at long range, on PBE."], "in_general": "CAM-B3LYP (Yanai et al., 2004) and LC-ωPBE (Vydrov and Scuseria, 2006) lack a crystal's screening. Spin–orbit coupling and zero-point motion are left out. Allowing for those, in our tests CAM-B3LYP's gaps were 1 to 3 eV too wide in semiconductors and main-group oxides, and LC-ωPBE's 4 to 5, reaching 5 and 7 with partly filled d shells. CAM-B3LYP was within about 1 eV in alkali halides and alkaline-earth fluorides. The DFT code gives the levels and the moments. Our own scripts find the band edges, taking levels between the k-mesh's points from a like hybrid of shorter range."}, "notes": ["The DFT code calculated the crystal as relaxed in r²SCAN, with no atom moved and in its magnetic order, in LC-ωPBE, which has no exact exchange at short range and 100% at long range, on PBE."], "structure": {"cell": {"a": 9.004, "b": 10.058, "c": 14.372, "alpha": 82.14, "beta": 86.82, "gamma": 89.3}, "sites": [["Ce", "2i", 0.0209, 0.2692, 0.4591], ["Ce", "2i", 0.0826, 0.5804, 0.1668], ["Ce", "2i", 0.1057, 0.8827, 0.8176], ["Ce", "2i", 0.3311, 0.9124, 0.342], ["Ce", "2i", 0.3686, 0.5671, 0.6759], ["Ce", "2i", 0.4472, 0.2376, 0.0009], ["Si", "2i", 0.231, 0.9384, 0.0985], ["Si", "2i", 0.2488, -0.0021, 0.5842], ["Si", "2i", 0.2513, 0.5589, 0.9241], ["Si", "2i", 0.2741, 0.5586, 0.3938], ["S", "2i", 0.0101, 0.8737, 0.1141], ["S", "2i", 0.0152, 0.9934, 0.6232], ["S", "2i", 0.0424, 0.6474, 0.9524], ["S", "2i", 0.0696, 0.6445, 0.7219], ["S", "2i", 0.1063, 0.7003, 0.3456], ["S", "2i", 0.1861, 0.4819, 0.5314], ["S", "2i", 0.2482, 0.1133, 0.1667], ["S", "2i", 0.2568, 0.3858, 0.8521], ["S", "2i", 0.2945, 0.8072, 0.5408], ["S", "2i", 0.2983, 0.4112, 0.3039], ["S", "2i", 0.3084, 0.1316, 0.4632], ["S", "2i", 0.3212, 0.9814, 0.9572], ["S", "2i", 0.3395, 0.4999, 0.0569], ["S", "2i", 0.3557, 0.0256, 0.7061], ["S", "2i", 0.3666, 0.7839, 0.1657], ["S", "2i", 0.3833, 0.7097, 0.8402], ["S", "2i", 0.4809, 0.6539, 0.3943]], "relaxed_in": "r²SCAN", "starting_structure": "a measured one from the Crystallography Open Database"}, "values": {"band_gap_by_LC-ωPBE_in_eV": 8.61}, "notes_on_the_results": {"notes": ["Band gap (LC-ωPBE): 8.61 eV, from the top of the valence bands at the zone-boundary point k = (0, 0, 0.5) in the minority spin to the bottom of the conduction bands at the zone-boundary point k = (0.5, 0.5, 0.5) in the other. The least direct gap within one spin is 8.66 eV, at the zone-boundary point k = (0.5, 0.5, 0.5). r²SCAN's own gap is 0.58 eV, and direct, at Γ. Here k is in the reciprocal axes of the conventional cell.", "Moments in LC-ωPBE: Ce1 0.98 (0.98 before), Ce2 0.98 (0.99 before), Ce3 0.98 (1.00 before), Ce4 0.98 (1.00 before), Ce5 0.98 (1.00 before), Ce6 0.98 (1.00 before) μB, with a net moment of 2.00 μB per formula unit."]}, "run_times": {"this_calculation": ["LC-ωPBE single point, with its SCF unconverged, 2 runs (54 atoms, 4 k-points, spin-polarised): 2.6 to 6.6 min each on 32 vCPUs (AMD EPYC).", "PBEsol+U single point, with its SCF unconverged, 2 runs (54 atoms, 4 k-points, spin-polarised): 7.7 to 25 min each on 16 vCPUs (AMD EPYC).", "PBEsol+U single point, 2 runs (54 atoms, 4 k-points, spin-polarised): 43 s to 25 min each on 16 vCPUs (AMD EPYC).", "PBEsol+U search for the lowest filling of the orbitals (54 atoms, 4 k-points, spin-polarised, light settings): 17 min on 16 vCPUs (AMD EPYC).", "LC-ωPBE single point (54 atoms, 4 k-points, spin-polarised): 5.1 h on 32 vCPUs (AMD EPYC).", "The DFT code, double-range-separated hybrid single point with band energies (54 atoms, 4 k-points, bands at 6 k-points, spin-polarised): 91 min on 32 vCPUs (AMD EPYC).", "Together these used 237 vCPU-hours."]}}